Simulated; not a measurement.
{"formula": "Sc3TaFe8", "space_group": "P3m1", "property": "plasma frequency and Fermi velocity", "method": {"name": "r²SCAN", "program": "The DFT code and BoltzTraP2 26.3.1", "known_error": "In our tests on 28 metals, its plasma frequencies missed the measured ones by 13% in the median and were mostly too high, most of all in the magnets Fe and FeSn, at 1.7 and 2.6 times the measured."}, "notes": ["BoltzTraP2 interpolated the bands from 348 irreducible k-points. The sums over the Fermi surface are at 300 K, without spin–orbit coupling. The plasma frequency is Drude's, unscreened. All electrons are taken to have one mean free path λ, which isn't calculated. Correlations that make electrons heavier are left out.", "These are the figures of the magnetic order that is given, and can change much with that order.", "The remaining notes are on the crystal's structure and ground state.", "r²SCAN puts the magnetic metals Cr, Fe and Co too low in energy beside many of their compounds, so one that has been made can seem unstable, most of all where that element is among its competing phases.", "The magnetic orders were compared without spin–orbit coupling, which is strong on Ta, and can change which is lowest.", "r²SCAN can give a metal moments that are too large, or that the real one lacks, and can choose the wrong order."], "structure": {"cell": {"a": 4.951, "c": 8.08}, "sites": [["Sc", "1a", 0, 0, 0], ["Sc", "1a", 0, 0, 0.3754], ["Sc", "1b", "1/3", "2/3", 0.5001], ["Ta", "1b", "1/3", "2/3", 0.8747], ["Fe", "1c", "2/3", "1/3", 0.4361], ["Fe", "1c", "2/3", "1/3", 0.9375], ["Fe", "3d", 0.4989, 0.5011, 0.1825], ["Fe", "3d", 0.8344, 0.1656, 0.6914]], "relaxed_in": "r²SCAN", "starting_structure": "a calculated one, made by putting other elements into a structure from the Materials Project or the Crystallography Open Database and relaxing it with the learned potential PET-OMat"}, "values": {"plasma_frequency_eV": 2.17, "rms_fermi_velocity_1e5_m_per_s": 2.96, "resistivity_times_mean_free_path_1e-16_ohm_m2": 34.4, "lowest_plasma_frequency_eV": 2.07, "highest_plasma_frequency_eV": 2.22, "resistivity_times_mean_free_path_along_best_axis_1e-16_ohm_m2": 33.0, "resistivity_times_mean_free_path_along_worst_axis_1e-16_ohm_m2": 35.2, "spin_polarisation_of_current_percent": 41}, "ground_state": {"method": "r²SCAN", "program": "dft", "energy_above_hull_meV_per_atom": 18, "magnetic_order": "ferrimagnetic"}, "notes_on_the_results": {"notes": ["The plasma frequency is 2.22 eV in the ab plane and 2.07 along c, with a root mean square of 2.17.", "The resistivity times λ is 35.2 × 10⁻¹⁶ Ω m² in the ab plane and 33.0 along c, with a harmonic mean of 34.4.", "The mean plasma frequency is 1.82 eV for the majority spin and 1.18 eV for the minority spin, which add in squares. In these sums the two spins have 0.18 and 0.11 states per eV and atom, with root-mean-square velocities of 3.17 and 2.59 × 10⁵ m/s. With one relaxation time, the current's spin polarisation is 41%, in favour of the majority spin.", "The remaining notes are on the crystal's structure and ground state.", "The crystal lies 18 meV per atom above another structure of this formula, one from Alexandria in space group R3m."]}, "run_times": {"this_property": ["r²SCAN single point with band energies, 5 runs (12 atoms, 600 k-points, spin-polarised): from 23 s (bands at 54 k-points) to 88 s (bands at 147 k-points) on 16 vCPUs, summing to 4.6 min.", "BoltzTraP2, band interpolation and Boltzmann transport, 3 runs (12 atoms, 15 bands): from 5 s (147 irreducible k-points) to 6 s (348 irreducible k-points) on 4 vCPUs (Intel Xeon), summing to 17 s.", "Together these used 75 vCPU-minutes."]}}